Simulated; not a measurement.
{"material": "amorphous SiO₂/largely crystalline HfO₂ with an oxide layer of 75% Tl and 25% Sc", "family": "dipole layers between amorphous silica and largely crystalline hafnia", "design": {"dopant": "Sc", "codopant": "Tl", "share": 75}, "added_cations_1e14_per_cm2": {"Sc": 1.81, "Tl": 5.44}, "method": "Learned potentials made this structure. NEP89 quenched the two films, and PET-MAD relaxed them, and then, with every mass set to 25 u, melted the middle of the stack at 5000 K, held it at 3200 K for 4.5 ps, cooled it to 1400 K in 9 ps and then to 100 K, and relaxed it. r²SCAN at 500 eV (PAW, Γ point, dipole correction) then relaxed it for up to 12 steps, towards 0.12 eV/Å. Atoms tagged 0 stayed where the potentials put them, and those tagged 2 moved as one body. The undoped stacks' and crystalline oxides' values were calculated beforehand in the DFT code, with the same PAW files. A threshold shift is the vacuum step of a blank, which is the same stack with a layer of HfO₂, less this stack's.", "check_against_measurements": "This method missed its check: for six elements, differences between mean shifts were 0.32 V off, where 0.25 was allowed and predicting no change gives 0.44. That supports a large change's direction, and not its size. The other quantities are unchecked. Measured with Sc alone, in other stacks: −0.05 V for a whole film of its oxide, with fixed charge taken out (Adachi et al., ECS Transactions 11(4), 157, 2007). No measured shift was compared for Tl.", "limits": "There is no silicon channel, gate metal or fixed charge, and the layer was put at the interface by hand. The potentials have no explicit long-range electrostatics. PET-MAD's energies favour large dipoles more than r²SCAN's do, so it probably exaggerates differences between layers. The slab's free faces can set its gap. The melt's height is fixed by an assumed volume for each oxide, which the added thickness mostly repeats.", "note": "This is one small glass. Its step scatters from glass to glass by 0.6 to 1.2 V, depending on the layer, so only the mean of many is a prediction. A state's shares are as the DFT code divides it among the atoms, and another division would give other shares.", "zero_of_the_shifts": "The blank only adds HfO₂ to HfO₂, which should shift nothing, yet its vacuum step lies 0.26 ± 0.05 V from that of the stack with no layer, for an unknown cause. So the zero of these shifts is unsure by about that much, and those from the blank were mostly more negative than the measured ones.", "threshold_shift_of_all_cells_V": {"mean": -1.043, "standard_error": 0.072, "cells": 125, "mean_from_the_stack_with_no_layer": -0.776}, "r2SCAN": {"vacuum_step_hafnia_less_silica_eV": -1.593, "slab_gap_eV": 3.73, "highest_filled_state_shares": {"O": 0.63, "Si": 0.03, "Hf": 0.01, "Tl": 0.34, "Sc": 0.0}, "lowest_empty_state_shares": {"O": 0.42, "Si": 0.0, "Hf": 0.56, "Tl": 0.01, "Sc": 0.01}, "threshold_shift_V": -0.313, "largest_force_left_eV_per_angstrom": 0.068, "dopants": {"Sc": {"effective_coordination_number": 4.59, "oxygen_bond_angstrom": 2.055, "share_of_its_oxygens_on_Si": 0.44, "share_of_its_oxygens_on_Hf": 0.67}, "Tl": {"effective_coordination_number": 4.12, "oxygen_bond_angstrom": 2.738, "share_of_its_oxygens_on_Si": 0.65, "share_of_its_oxygens_on_Hf": 0.5}}, "Si_O_Si_bridges": 44, "oxygens_on_one_Si": 9, "O_O_bonds": 0}, "structure_from_the_learned_potentials": {"cell_angstrom": [10.5, 10.5, 29.0], "elements": "O O O O O Si O Si O O O O Si O Si O Si O Si O O O O Si O Si Si Si O Si O O O Si O Si Si O Si Si O O Si O O Si O Si O O O O O O O Si Si O O O O Si O O O O O O Si O O Si O Hf O O O O Hf Hf O O Hf O O Hf O O Hf O Hf O O O O O Hf O Hf O O O O O O O Hf O O O Hf Hf Hf O O Hf O Hf Hf O O O Hf Hf Hf O O O O O O Hf Hf Hf O O Hf O O O O O O Hf O O Tl O O Tl Tl O Sc Sc O Tl Tl Tl", "tags": "00010111010101100110000000010110111000000010110111001100010111111011110112222121121122112121222212112222122121122112121222111122211211121111121211111111111111", "positions_angstrom": [[1.98, 3.914, 7.92], [7.871, 2.614, 8.038], [5.545, 5.747, 6.542], [4.368, 6.775, 9.024], [4.013, 0.08, 5.962], [8.412, 0.844, 11.649], [2.374, 6.9, 11.133], [2.072, 5.335, 11.042], [9.98, 6.447, 5.16], [8.064, 2.025, 12.797], [4.756, 4.007, 8.31], [1.814, 3.027, 14.459], [0.583, 4.335, 8.65], [5.697, 8.567, 10.548], [0.973, 0.153, 12.019], [0.914, 9.46, 8.9], [7.845, 2.907, 6.423], [7.763, 4.685, 12.344], [2.18, 10.359, 9.481], [8.814, 4.104, 5.902], [8.344, 1.584, 5.588], [6.611, 7.559, 8.219], [1.002, 4.284, 5.507], [5.262, 9.753, 6.578], [1.362, 9.98, 6.386], [8.335, 0.04, 6.11], [10.143, 5.045, 6.001], [10.483, 7.917, 16.766], [5.351, 8.254, 5.955], [7.364, 5.353, 10.891], [10.35, 8.986, 17.966], [2.798, 0.661, 8.214], [9.944, 4.011, 13.681], [6.893, 8.404, 11.647], [6.331, 0.52, 17.372], [9.176, 7.733, 5.799], [5.084, 4.227, 6.74], [10.095, 8.07, 7.096], [2.203, 3.553, 6.332], [0.196, 9.522, 7.451], [6.27, 3.27, 6.172], [4.989, 9.603, 8.165], [1.072, 4.347, 13.922], [9.394, 0.018, 7.365], [8.163, 1.488, 10.186], [4.59, 5.177, 9.486], [2.123, 1.965, 6.027], [2.564, 8.427, 11.559], [7.708, 9.843, 11.632], [5.78, 5.212, 10.59], [6.756, 10.362, 6.449], [8.835, 9.25, 5.181], [6.563, 8.047, 13.153], [1.658, 0.829, 10.672], [10.26, 2.956, 8.823], [2.582, 0.539, 6.614], [6.294, 7.138, 6.672], [3.133, 9.249, 10.229], [7.734, 7.048, 5.991], [1.405, 5.455, 15.084], [9.605, 3.241, 11.12], [8.883, 3.464, 12.511], [8.102, 4.547, 9.696], [1.694, 4.778, 12.484], [9.927, 0.486, 12.082], [10.331, 5.324, 7.603], [3.351, 4.631, 10.383], [0.841, 5.174, 10.001], [8.736, 2.928, 9.51], [5.489, 9.87, 19.752], [3.7, 4.014, 5.924], [5.308, 8.181, 9.036], [1.214, 8.333, 15.76], [1.724, 7.304, 22.312], [5.222, 0.621, 23.84], [10.474, 0.935, 22.013], [5.221, 3.428, 23.778], [1.63, 7.412, 20.273], [8.725, 2.054, 22.307], [5.0, 9.722, 16.728], [6.022, 8.133, 17.689], [1.722, 0.622, 23.835], [3.461, 3.495, 19.717], [3.066, 2.585, 17.974], [5.226, 8.682, 23.786], [5.225, 7.305, 22.316], [9.269, 4.768, 19.629], [4.183, 0.145, 15.174], [3.475, 9.97, 23.411], [1.432, 1.006, 16.559], [10.476, 9.972, 23.409], [8.537, 2.286, 20.23], [3.474, 0.936, 22.019], [8.725, 5.869, 23.837], [5.22, 5.868, 23.839], [6.978, 8.713, 21.834], [2.591, 6.694, 16.392], [10.474, 6.188, 22.017], [10.163, 9.566, 19.833], [7.07, 6.107, 18.853], [1.723, 5.868, 23.833], [3.474, 6.188, 22.017], [1.72, 3.429, 23.772], [6.974, 6.189, 22.024], [1.041, 9.016, 11.749], [3.468, 3.458, 21.822], [10.472, 4.718, 23.402], [5.157, 7.41, 20.19], [10.474, 8.709, 21.831], [1.587, 4.628, 19.635], [1.984, 0.84, 18.454], [3.47, 4.718, 23.403], [5.223, 2.054, 22.31], [10.44, 0.944, 18.965], [1.804, 2.152, 20.185], [6.975, 9.971, 23.415], [3.528, 10.067, 18.005], [1.723, 2.053, 22.304], [6.973, 8.344, 19.556], [1.727, 8.68, 23.781], [8.723, 3.43, 23.776], [10.469, 3.459, 21.819], [5.086, 6.29, 18.258], [7.227, 4.275, 19.775], [0.328, 6.148, 19.53], [9.114, 7.504, 16.09], [6.972, 3.462, 21.824], [6.974, 0.939, 22.026], [8.726, 8.681, 23.789], [3.836, 8.079, 15.678], [4.065, 5.403, 16.768], [6.972, 4.719, 23.408], [6.669, 1.106, 19.223], [3.563, 8.822, 19.707], [0.68, 6.586, 17.565], [8.729, 0.622, 23.837], [10.401, 2.977, 19.558], [3.333, 7.375, 18.271], [8.132, 10.073, 19.53], [5.1, 2.134, 20.183], [6.988, 3.025, 18.372], [3.483, 8.712, 21.83], [0.142, 3.305, 17.591], [8.725, 7.308, 22.317], [7.67, 6.993, 11.028], [1.808, 0.414, 13.35], [8.613, 4.967, 16.533], [3.353, 8.564, 12.933], [5.005, 4.745, 19.567], [3.912, 1.992, 13.379], [9.896, 7.402, 9.824], [1.791, 9.886, 19.887], [2.663, 9.537, 14.621], [1.732, 2.955, 16.443], [9.01, 7.644, 20.112], [4.84, 6.519, 13.649], [9.183, 7.459, 13.704], [9.346, 0.89, 16.533]]}, "structure_after_r2SCAN": {"cell_angstrom": [10.5, 10.5, 29.0], "elements": "O O O O O Si O Si O O O O Si O Si O Si O Si O O O O Si O Si Si Si O Si O O O Si O Si Si O Si Si O O Si O O Si O Si O O O O O O O Si Si O O O O Si O O O O O O Si O O Si O Hf O O O O Hf Hf O O Hf O O Hf O O Hf O Hf O O O O O Hf O Hf O O O O O O O Hf O O O Hf Hf Hf O O Hf O Hf Hf O O O Hf Hf Hf O O O O O O Hf Hf Hf O O Hf O O O O O O Hf O O Tl O O Tl Tl O Sc Sc O Tl Tl Tl", "tags": "00010111010101100110000000010110111000000010110111001100010111111011110112222121121122112121222212112222122121122112121222111122211211121111121211111111111111", "positions_angstrom": [[1.98, 3.914, 7.92], [7.871, 2.614, 8.038], [5.545, 5.747, 6.542], [4.331, 6.774, 8.981], [4.013, 0.08, 5.962], [8.313, 0.787, 11.568], [2.326, 6.816, 11.311], [2.035, 5.266, 11.043], [9.98, 6.447, 5.16], [7.939, 1.946, 12.727], [4.756, 4.007, 8.31], [1.678, 2.944, 14.493], [0.583, 4.335, 8.65], [5.634, 8.514, 10.545], [0.875, 0.104, 11.983], [0.914, 9.46, 8.9], [7.845, 2.907, 6.423], [7.679, 4.628, 12.312], [2.188, 10.337, 9.49], [8.814, 4.104, 5.902], [8.344, 1.584, 5.588], [6.611, 7.559, 8.219], [1.002, 4.284, 5.507], [5.262, 9.753, 6.578], [1.362, 9.98, 6.386], [8.335, 0.04, 6.11], [10.143, 5.045, 6.001], [10.001, 7.284, 16.643], [5.351, 8.254, 5.955], [7.313, 5.332, 10.864], [9.63, 8.212, 17.909], [2.798, 0.661, 8.214], [9.821, 3.834, 13.635], [6.825, 8.357, 11.645], [6.108, -0.092, 17.36], [9.176, 7.733, 5.799], [5.084, 4.227, 6.74], [10.095, 8.07, 7.096], [2.203, 3.553, 6.332], [0.196, 9.522, 7.451], [6.27, 3.27, 6.172], [4.989, 9.603, 8.165], [0.946, 4.187, 13.798], [9.394, 0.018, 7.365], [8.092, 1.468, 10.126], [4.555, 5.183, 9.462], [2.123, 1.965, 6.027], [2.478, 8.392, 11.6], [7.624, 9.799, 11.585], [5.734, 5.225, 10.569], [6.756, 10.362, 6.449], [8.835, 9.25, 5.181], [6.482, 8.011, 13.144], [1.671, 0.791, 10.7], [10.26, 2.956, 8.823], [2.582, 0.539, 6.614], [6.294, 7.138, 6.672], [3.077, 9.172, 10.243], [7.734, 7.048, 5.991], [1.175, 5.487, 14.714], [9.521, 3.202, 11.086], [8.758, 3.375, 12.459], [8.069, 4.544, 9.673], [1.617, 4.452, 12.345], [9.84, 0.464, 11.952], [10.331, 5.324, 7.603], [3.317, 4.628, 10.341], [0.816, 5.215, 9.976], [8.717, 2.917, 9.495], [5.01, 9.288, 19.655], [3.7, 4.014, 5.924], [5.286, 8.167, 9.019], [0.725, 7.964, 15.796], [1.159, 6.665, 22.2], [4.656, -0.018, 23.728], [9.908, 0.295, 21.902], [4.655, 2.789, 23.666], [1.008, 6.78, 20.158], [8.159, 1.415, 22.195], [4.598, 9.283, 16.734], [5.54, 7.573, 17.608], [1.156, -0.018, 23.723], [2.926, 2.863, 19.605], [2.522, 1.978, 17.857], [4.66, 8.042, 23.674], [4.66, 6.666, 22.205], [8.732, 4.112, 19.433], [3.82, -0.07, 15.319], [2.909, 9.331, 23.3], [1.082, 0.27, 16.32], [9.91, 9.333, 23.298], [7.994, 1.638, 20.114], [2.908, 0.296, 21.908], [8.159, 5.23, 23.725], [4.654, 5.228, 23.728], [6.412, 8.074, 21.723], [2.2, 6.383, 16.236], [9.908, 5.548, 21.906], [9.641, 8.898, 19.742], [6.545, 5.499, 18.722], [1.157, 5.229, 23.721], [2.908, 5.549, 21.905], [1.155, 2.789, 23.661], [6.408, 5.55, 21.913], [0.943, 8.975, 11.694], [2.902, 2.819, 21.711], [9.906, 4.078, 23.29], [4.641, 6.821, 20.096], [9.908, 8.069, 21.72], [1.012, 3.983, 19.512], [1.425, 0.218, 18.318], [2.904, 4.079, 23.292], [4.657, 1.414, 22.199], [9.888, 0.265, 18.79], [1.248, 1.505, 20.057], [6.41, 9.332, 23.304], [3.093, 9.594, 17.987], [1.157, 1.414, 22.192], [6.479, 7.73, 19.472], [1.162, 8.04, 23.669], [8.157, 2.79, 23.664], [9.903, 2.82, 21.707], [4.571, 5.741, 18.153], [6.681, 3.69, 19.662], [-0.216, 5.517, 19.338], [8.732, 6.812, 15.813], [6.406, 2.823, 21.713], [6.408, 0.3, 21.914], [8.16, 8.041, 23.677], [3.398, 7.857, 15.646], [3.65, 5.048, 16.539], [6.406, 4.08, 23.297], [6.232, 0.521, 19.227], [3.094, 8.285, 19.619], [0.248, 5.958, 17.381], [8.163, -0.017, 23.725], [9.862, 2.337, 19.4], [2.836, 6.875, 18.2], [7.645, 9.446, 19.568], [4.549, 1.524, 20.082], [6.432, 2.431, 18.296], [2.917, 8.072, 21.718], [-0.306, 2.557, 17.438], [8.16, 6.668, 22.205], [7.623, 6.961, 11.031], [1.57, 0.354, 13.395], [7.959, 4.471, 16.269], [3.186, 8.62, 13.0], [4.42, 4.153, 19.409], [3.839, 1.647, 13.411], [9.832, 7.408, 9.782], [1.258, 9.25, 19.725], [2.207, 9.452, 14.769], [1.273, 2.241, 16.266], [8.44, 6.968, 20.045], [4.676, 6.537, 13.586], [9.234, 7.205, 13.518], [8.701, 0.191, 16.388]]}, "run_times": ["melt and quench of 2 cells with the learned potential PET-MAD, 64 runs (158 atoms): 2,250 to 5,019 s each on 4 vCPUs (AMD EPYC, Intel Xeon).", "r²SCAN relaxation, 125 runs (158 atoms): 89 to 966 s each on 16 vCPUs (AMD EPYC, Intel Xeon).", "HSE06 single point, 4 runs (158 atoms): 521 to 695 s each on 16 vCPUs (AMD EPYC, Intel Xeon)."]}